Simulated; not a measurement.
{"material": "amorphous SiO₂/largely crystalline HfO₂ with an oxide layer of 75% Sm and 25% Al", "family": "dipole layers between amorphous silica and largely crystalline hafnia", "design": {"dopant": "Sm", "codopant": "Al", "share": 25}, "added_cations_1e14_per_cm2": {"Al": 1.81, "Sm": 5.44}, "method": "Learned potentials made this structure. NEP89 quenched the two films, and PET-MAD relaxed them, and then, with every mass set to 25 u, melted the middle of the stack at 5000 K, held it at 3200 K for 4.5 ps, cooled it to 1400 K in 9 ps and then to 100 K, and relaxed it. r²SCAN in our DFT code at 500 eV (PAW, Γ point, dipole correction) then relaxed it for up to 12 steps, towards 0.12 eV/Å. Atoms tagged 0 stayed where the potentials put them, and those tagged 2 moved as one body. The undoped stacks' and crystalline oxides' values were calculated beforehand in our DFT code, with the same PAW files. A threshold shift is the vacuum step of a blank, which is the same stack with a layer of HfO₂, less this stack's. The learned potential is poor for open 4f shells, so it melted Y in place of Sm, and only the DFT relaxation tells the two apart. There Sm is trivalent, with its 4f electrons held in the core, so their levels are left out of the gap.", "check_against_measurements": "This method missed its check: for six elements, differences between mean shifts were 0.32 V off, where 0.25 was allowed and predicting no change gives 0.44. That supports a large change's direction, and not its size. The other quantities are unchecked. Measured with Al alone, in other stacks: +40 mV for each 10¹⁴/cm² (Suarez-Segovia et al., IEEE Electron Device Letters), and +0.12 V for 0.56 nm of its oxide (Zheng et al., IEEE Transactions on Electron Devices, 2022). No measured shift was compared for Sm.", "limits": "There is no silicon channel, gate metal or fixed charge, and the layer was put at the interface by hand. The potentials have no explicit long-range electrostatics. PET-MAD's energies favour large dipoles more than r²SCAN's do, so it probably exaggerates differences between layers. The slab's free faces can set its gap. The melt's height is fixed by an assumed volume for each oxide, which the added thickness mostly repeats.", "note": "This is one small glass. Its step scatters from glass to glass by 0.6 to 1.2 V, depending on the layer, so only the mean of many is a prediction. A state's shares are as our DFT code divides it among the atoms, and another division would give other shares.", "caution": "Some of these results are doubtful; see the notes after them.", "zero_of_the_shifts": "The blank only adds HfO₂ to HfO₂, which should shift nothing, yet its vacuum step lies 0.26 ± 0.05 V from that of the stack with no layer, for an unknown cause. So the zero of these shifts is unsure by about that much, and those from the blank were mostly more negative than the measured ones.", "threshold_shift_of_all_cells_V": {"mean": -0.41, "standard_error": 0.08, "cells": 128, "mean_from_the_stack_with_no_layer": -0.145}, "r2SCAN": {"vacuum_step_hafnia_less_silica_eV": -0.977, "slab_gap_eV": 4.394, "highest_filled_state_shares": {"O": 0.95, "Si": 0.0, "Hf": 0.05, "Al": 0.0, "Sm": 0.0}, "lowest_empty_state_shares": {"O": 0.54, "Si": 0.06, "Hf": 0.25, "Al": 0.0, "Sm": 0.14}, "threshold_shift_V": -0.799, "largest_force_left_eV_per_angstrom": 0.11, "dopants": {"Al": {"effective_coordination_number": 4.43, "oxygen_bond_angstrom": 1.805, "share_of_its_oxygens_on_Si": 0.11, "share_of_its_oxygens_on_Hf": 0.89}, "Sm": {"effective_coordination_number": 5.07, "oxygen_bond_angstrom": 2.308, "share_of_its_oxygens_on_Si": 0.72, "share_of_its_oxygens_on_Hf": 0.48}}, "Si_O_Si_bridges": 38, "oxygens_on_one_Si": 20, "O_O_bonds": 0}, "structure_from_the_learned_potentials": {"cell_angstrom": [10.5, 10.5, 30.0], "elements": "O O Si O Si Si Si O O O O Si O O O O O O O Si O Si O Si O Si Si O O Si O Si O O O O O Si O O Si O Si Si O O Si O O O O Si Si O O O Si O Si O O O O O O O O Si O Si Si O O O O O Hf O O Hf Hf Hf O O Hf O O O O O Hf O O Hf Hf Hf Hf O O O O O Hf O Hf O O O Hf O O O O O O O Hf Hf Hf Hf Hf O Hf Hf O O O O O O Hf O O Hf O O O Hf O O Hf O O O Al O O O Sm O O Sm O O Sm Al Sm O O O O Sm Sm O", "tags": "10101110010010010110101010010010010000111011101000000100111001110110001011212111111121122221121212111121122121122222111111212111111121111221111111111111111111111111", "positions_angstrom": [[3.493, 1.407, 10.322], [4.858, 1.587, 7.914], [3.694, 8.144, 10.238], [4.294, 5.002, 6.993], [8.076, 0.832, 11.099], [3.61, 1.138, 11.898], [9.394, 1.121, 13.645], [9.667, 4.363, 6.397], [8.791, 8.791, 8.54], [10.351, 0.109, 12.864], [9.619, 6.216, 8.06], [8.195, 3.984, 7.018], [2.399, 9.009, 10.339], [8.882, 0.385, 5.446], [7.023, 5.058, 6.662], [6.289, 4.186, 10.704], [2.601, 3.229, 6.181], [2.523, 0.109, 12.437], [4.39, 3.657, 14.952], [2.325, 1.642, 6.282], [10.39, 8.738, 18.188], [7.65, 1.052, 6.292], [8.797, 0.39, 14.907], [9.894, 7.629, 8.797], [10.383, 2.314, 14.138], [5.708, 5.776, 7.25], [1.197, 8.036, 6.521], [2.243, 9.848, 17.751], [0.794, 8.129, 8.118], [0.125, 5.529, 6.967], [5.117, 8.99, 10.485], [8.999, 10.402, 8.546], [2.305, 1.253, 7.885], [2.838, 1.482, 15.216], [0.942, 1.291, 5.539], [7.701, 0.554, 7.844], [5.988, 5.991, 8.837], [3.509, 1.893, 8.792], [9.336, 0.31, 10.14], [3.853, 7.071, 11.514], [3.117, 2.855, 14.374], [0.524, 9.231, 5.668], [5.77, 9.647, 11.819], [0.197, 3.895, 14.446], [7.619, 4.041, 13.62], [8.339, 3.732, 8.615], [0.722, 7.49, 14.68], [3.242, 3.494, 8.801], [4.696, 9.592, 7.358], [5.389, 7.23, 6.588], [7.774, 2.646, 6.239], [4.857, 0.524, 6.656], [4.173, 8.086, 7.265], [8.143, 7.41, 17.994], [3.883, 7.493, 8.759], [3.593, 0.827, 5.673], [7.657, 3.584, 10.114], [5.622, 8.582, 13.029], [1.266, 8.572, 17.395], [1.544, 5.079, 7.627], [6.196, 0.616, 5.758], [3.564, 2.491, 12.833], [2.095, 6.608, 14.758], [10.066, 7.596, 10.384], [0.556, 6.672, 5.9], [8.784, 4.19, 11.147], [1.099, 8.283, 13.294], [10.387, 0.167, 6.026], [2.803, 8.039, 6.405], [2.924, 4.26, 7.396], [8.554, 4.888, 12.625], [10.269, 0.291, 7.636], [5.122, 2.724, 21.106], [8.535, 0.891, 21.706], [6.171, 4.444, 22.73], [4.816, 6.595, 14.566], [1.896, 6.19, 23.707], [5.134, 6.204, 21.32], [1.855, 3.873, 14.416], [1.717, 6.099, 19.917], [3.644, 7.755, 13.627], [4.219, 0.233, 16.359], [5.73, 0.6, 15.18], [8.578, 7.91, 21.729], [9.581, 0.941, 23.485], [3.189, 1.057, 19.854], [0.714, 7.777, 20.422], [6.169, 0.943, 22.738], [8.367, 2.691, 23.832], [3.226, 7.942, 23.669], [7.059, 6.196, 22.112], [4.88, 9.275, 17.554], [9.886, 2.53, 18.991], [1.896, 9.687, 23.711], [4.202, 7.958, 21.826], [7.059, 2.692, 22.113], [3.756, 2.964, 18.9], [8.365, 6.185, 23.828], [3.287, 8.065, 19.88], [4.661, 6.355, 17.49], [2.787, 3.685, 17.437], [0.588, 4.688, 20.582], [9.583, 4.442, 23.472], [5.872, 7.678, 19.149], [6.881, 2.635, 17.96], [3.222, 0.939, 23.658], [0.144, 2.683, 22.769], [7.997, 9.469, 19.859], [7.059, 9.693, 22.116], [8.571, 4.232, 21.725], [2.651, 6.257, 21.823], [8.364, 9.687, 23.838], [0.144, 6.189, 22.772], [0.143, 9.687, 22.78], [6.168, 7.943, 22.739], [0.856, 4.436, 24.545], [4.122, 4.442, 21.851], [4.125, 1.02, 21.831], [9.179, 5.794, 16.799], [9.34, 4.25, 19.79], [6.505, 5.893, 18.312], [7.804, 6.013, 20.131], [9.581, 7.942, 23.481], [9.326, 7.708, 19.745], [3.224, 4.443, 23.657], [7.213, 5.96, 16.244], [7.287, 2.357, 16.017], [2.694, 9.747, 21.825], [0.922, 8.738, 15.784], [7.662, 0.581, 17.841], [6.936, 9.055, 18.091], [5.179, 9.73, 21.241], [0.856, 0.942, 24.554], [9.021, 0.904, 19.685], [2.149, 7.202, 17.706], [7.315, 9.941, 11.428], [3.297, 4.651, 19.944], [1.895, 2.688, 23.705], [0.855, 7.936, 24.552], [0.266, 0.17, 20.143], [1.994, 9.907, 19.892], [10.169, 5.945, 18.629], [5.556, 4.049, 18.522], [2.8, 2.703, 21.94], [4.195, 7.814, 18.383], [3.442, 9.316, 14.879], [10.086, 4.844, 13.278], [7.763, 6.342, 12.534], [6.038, 6.246, 10.859], [8.097, 4.406, 18.011], [7.52, 2.463, 19.976], [0.571, 9.21, 11.293], [7.207, 9.101, 16.074], [5.146, 0.612, 12.192], [6.211, 2.649, 14.151], [7.412, 0.444, 15.949], [1.54, 10.404, 14.344], [9.76, 6.955, 15.12], [8.255, 1.557, 12.565], [4.972, 1.669, 17.675], [10.238, 4.368, 15.9], [6.961, 7.35, 14.596], [3.336, 5.348, 16.161], [7.381, 1.961, 10.233]]}, "structure_after_r2SCAN": {"cell_angstrom": [10.5, 10.5, 30.0], "elements": "O O Si O Si Si Si O O O O Si O O O O O O O Si O Si O Si O Si Si O O Si O Si O O O O O Si O O Si O Si Si O O Si O O O O Si Si O O O Si O Si O O O O O O O O Si O Si Si O O O O O Hf O O Hf Hf Hf O O Hf O O O O O Hf O O Hf Hf Hf Hf O O O O O Hf O Hf O O O Hf O O O O O O O Hf Hf Hf Hf Hf O Hf Hf O O O O O O Hf O O Hf O O O Hf O O Hf O O O Al O O O Sm O O Sm O O Sm Al Sm O O O O Sm Sm O", "tags": "10101110010010010110101010010010010000111011101000000100111001110110001011212111111121122221121212111121122121122222111111212111111121111221111111111111111111111111", "positions_angstrom": [[3.555, 1.458, 10.329], [4.858, 1.587, 7.914], [3.822, 8.277, 10.158], [4.294, 5.002, 6.993], [8.207, 0.81, 11.097], [3.802, 1.036, 11.854], [9.683, 1.198, 13.503], [9.667, 4.363, 6.397], [8.791, 8.791, 8.54], [10.65, 0.372, 12.563], [9.619, 6.216, 8.06], [8.195, 3.984, 7.018], [2.701, 9.356, 10.101], [8.882, 0.385, 5.446], [7.023, 5.058, 6.662], [6.452, 4.165, 10.815], [2.601, 3.229, 6.181], [2.764, 0.009, 12.476], [4.705, 3.574, 14.893], [2.325, 1.642, 6.282], [10.823, 8.741, 18.189], [7.65, 1.052, 6.292], [9.361, 0.278, 14.764], [9.894, 7.629, 8.797], [10.557, 2.429, 14.04], [5.708, 5.776, 7.25], [1.197, 8.036, 6.521], [2.679, 9.534, 17.54], [0.794, 8.129, 8.118], [0.125, 5.529, 6.967], [5.376, 8.869, 10.353], [8.999, 10.402, 8.546], [2.305, 1.253, 7.885], [3.169, 1.392, 15.15], [0.942, 1.291, 5.539], [7.701, 0.554, 7.844], [5.988, 5.991, 8.837], [3.509, 1.893, 8.792], [9.429, 0.354, 10.083], [3.776, 7.247, 11.46], [3.458, 2.754, 14.306], [0.524, 9.231, 5.668], [5.989, 9.535, 11.707], [0.572, 3.955, 14.232], [7.987, 4.246, 13.666], [8.339, 3.732, 8.615], [0.812, 7.408, 14.488], [3.242, 3.494, 8.801], [4.696, 9.592, 7.358], [5.389, 7.23, 6.588], [7.774, 2.646, 6.239], [4.857, 0.524, 6.656], [4.173, 8.086, 7.265], [8.626, 7.294, 17.747], [3.883, 7.493, 8.759], [3.593, 0.827, 5.673], [7.76, 3.533, 10.137], [5.824, 8.423, 12.86], [1.577, 8.348, 17.256], [1.544, 5.079, 7.627], [6.196, 0.616, 5.758], [3.941, 2.374, 12.789], [2.203, 6.541, 14.484], [10.138, 7.589, 10.364], [0.556, 6.672, 5.9], [8.985, 4.023, 11.112], [1.087, 8.351, 13.2], [10.387, 0.167, 6.026], [2.803, 8.039, 6.405], [2.924, 4.26, 7.396], [8.875, 4.916, 12.492], [10.269, 0.291, 7.636], [5.557, 2.471, 20.846], [8.956, 0.671, 21.46], [6.604, 4.193, 22.473], [4.985, 6.466, 14.386], [2.329, 5.939, 23.45], [5.587, 5.955, 21.016], [2.208, 3.778, 14.175], [2.15, 5.863, 19.675], [3.798, 7.678, 13.546], [4.622, 0.075, 16.114], [6.129, 0.441, 14.939], [8.983, 7.659, 21.483], [10.014, 0.69, 23.228], [3.624, 0.78, 19.605], [1.119, 7.516, 20.234], [6.602, 0.692, 22.48], [8.8, 2.44, 23.575], [3.658, 7.691, 23.412], [7.492, 5.945, 21.855], [5.371, 9.159, 17.328], [10.233, 2.329, 18.627], [2.329, 9.436, 23.454], [4.633, 7.706, 21.585], [7.492, 2.442, 21.856], [4.132, 2.719, 18.692], [8.798, 5.935, 23.57], [3.69, 7.835, 19.631], [4.92, 6.242, 17.44], [3.084, 3.436, 17.288], [1.002, 4.437, 20.282], [10.016, 4.191, 23.215], [6.379, 7.56, 18.948], [7.283, 2.438, 17.732], [3.654, 0.689, 23.401], [0.577, 2.433, 22.512], [8.434, 9.294, 19.649], [7.492, 9.443, 21.858], [9.002, 4.003, 21.465], [3.1, 6.019, 21.576], [8.797, 9.437, 23.581], [0.576, 5.938, 22.514], [0.576, 9.436, 22.523], [6.601, 7.692, 22.482], [1.289, 4.186, 24.288], [4.565, 4.193, 21.61], [4.562, 0.765, 21.581], [9.447, 5.656, 16.635], [9.742, 4.023, 19.517], [6.801, 5.686, 18.163], [8.194, 5.777, 19.876], [10.014, 7.691, 23.224], [9.736, 7.474, 19.545], [3.656, 4.192, 23.4], [7.414, 5.845, 16.176], [7.692, 2.194, 15.768], [3.127, 9.489, 21.576], [1.067, 8.528, 15.705], [8.103, 0.413, 17.582], [7.43, 8.914, 17.83], [5.612, 9.475, 20.991], [1.289, 0.691, 24.297], [9.48, 0.696, 19.447], [2.23, 6.871, 17.5], [7.542, 9.873, 11.414], [3.716, 4.413, 19.729], [2.328, 2.438, 23.448], [1.288, 7.685, 24.295], [0.756, 0.172, 20.035], [2.346, 9.685, 19.686], [10.482, 5.754, 18.419], [5.932, 3.839, 18.309], [3.238, 2.454, 21.683], [4.748, 7.776, 18.258], [3.654, 9.21, 14.802], [10.454, 4.886, 13.046], [8.079, 6.338, 12.262], [6.09, 6.288, 10.903], [8.447, 4.217, 17.753], [7.96, 2.244, 19.73], [0.802, 9.287, 11.119], [7.655, 8.992, 15.815], [5.336, 0.476, 12.007], [6.525, 2.659, 13.906], [7.849, 0.312, 15.693], [1.608, 10.39, 14.4], [9.84, 6.86, 14.884], [8.376, 1.531, 12.579], [5.381, 1.5, 17.444], [10.773, 4.477, 15.71], [7.291, 7.18, 14.403], [3.471, 5.275, 16.072], [7.437, 1.919, 10.268]]}, "notes_on_the_results": {"known_limit": "Where our DFT code holds a lanthanide's 4f shell in the core, it uses pslibrary's PAW files with an added f projector. That projector was set by agreement with VASP, so a repeat in VASP isn't wholly independent. "}, "run_times": ["melt and quench of 2 cells with the learned potential PET-MAD, 64 runs (164 atoms): 2,030 to 4,439 s each on 4 vCPUs (AMD EPYC, Intel Xeon).", "r²SCAN relaxation in our DFT code, 128 runs (164 atoms): 111 to 1,265 s each on 16 vCPUs (AMD EPYC, Intel Xeon).", "HSE06 single point in our DFT code, 4 runs (164 atoms): 467 to 897 s each on 16 vCPUs (AMD EPYC, Intel Xeon)."]}